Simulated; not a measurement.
{"formula": "Sc5Sn2Si2", "space_group": "Cmce", "property": "orbital make-up of the electronic states", "method": {"name": "r²SCAN, with Löwdin's projections of the states", "program": "our DFT code", "known_error": "In our tests on 61 crystals, our DFT code and VASP agreed within 0.05 eV on a centre and 1 point on a share nine times in ten, but another choice of orbitals often changes a share by 10 to 60% of itself, and typically moves a centre by 0.1 eV, or by 0.3 for an early metal's d and 0.7 for a metal's p."}, "notes": ["Our DFT code projects the states on free atoms' orbitals, made orthogonal by Löwdin's method, and our own script averages over energy, so counts and shares are approximate.", "A shell's centre is the mean energy of the middle 80% of its filled states, over all its element's atoms, and its marks are the means around their 10% and 90% points. Its count includes its share of the bonds, so a formally empty shell has one too.", "Energies are from the Fermi level, and states are counted down to −17 eV. A shell may have gaps between its marks, so its centre is a mean and needn't be a level. Weight in a distant band can pull a mark far out, and the centre too.", "Densities of states are of both spins, and are converged to about 5%, except beside narrow peaks and in dips. Those at the Fermi level are averaged over about 0.1 eV, so beside a steep edge they take in its tail.", "The rest of the states lies in shells that aren't named, such as most elements' outer s, or in no orbital, as between the atoms. Most metals' empty p shells aren't projected on, so their neighbours' counts and shares take in part of that weight.", "The d shell of Sc is wide enough to take in part of the neighbours' states, so its weight in the filled states and at the Fermi level can be too high.", "These states are calculated without spin–orbit coupling, which would split Sn 5p."], "values": {"filled_shells": {"Sc 3d": {"electrons_per_atom": 1.9, "centre_eV": -1.64, "lower_mark_eV": -5.4, "upper_mark_eV": -0.3}, "Sn 5s": {"electrons_per_atom": 1.5, "centre_eV": -7.39, "lower_mark_eV": -8.3, "upper_mark_eV": -4.9}, "Sn 5p": {"electrons_per_atom": 3.3, "centre_eV": -2.02, "lower_mark_eV": -4.1, "upper_mark_eV": -0.5}, "Si 3p": {"electrons_per_atom": 3.3, "centre_eV": -2.57, "lower_mark_eV": -4.8, "upper_mark_eV": -1.1}}, "states_at_the_fermi_level_per_eV_per_atom": 0.35, "mean_states_per_eV_per_atom_in_ranges_from_the_fermi_level": {"−1.5 to 0 eV": 0.61, "−0.3 to 0 eV": 0.5, "0 to 0.3 eV": 0.37, "0 to 1.5 eV": 0.67}, "shares_at_the_fermi_level_percent": {"Sc 3d": 69, "Sn 5p": 19, "Si 3p": 6, "Sn 5s": 1, "the rest": 6}, "states_at_the_fermi_level_per_eV_per_atom_of_its_element": {"Sc 3d": 0.44, "Sn 5s": 0.01, "Sn 5p": 0.3, "Si 3p": 0.091}}, "structure": {"cell": {"a": 14.335, "b": 7.375, "c": 7.302}, "sites": [["Sc", "4a", 0, 0, 0], ["Sc", "16g", 0.1249, 0.1715, 0.3281], ["Sn", "8d", 0.2132, 0, 0], ["Si", "8f", 0, 0.1267, 0.6267]], "relaxed_in": "r²SCAN", "starting_structure": "a calculated one from the Alexandria database"}, "ground_state": {"method": "r²SCAN", "program": "our DFT code", "energy_above_hull_meV_per_atom": 21, "magnetic_order": "none"}, "notes_on_the_results": {"notes": ["Within 1.5 eV of the Fermi level the density of states, per eV and atom and averaged over about 0.1 eV, is highest (0.99) at the lower end of that range. Within 1.5 eV of the Fermi level it is lowest (0.31) at −0.90 eV."]}, "run_times": {"this_property": ["Our DFT code, r²SCAN single point with density of states (18 atoms, 180 k-points, 900-point k-mesh for the density of states): 48 s on 16 vCPUs (AMD EPYC)."]}}